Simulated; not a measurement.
{"formula": "La3Rh7P4", "space_group": "C2/m", "property": "Bader charges", "method": {"name": "r²SCAN, with Bader's analysis of the density", "program": "our DFT code", "known_error": "In our tests on over 100 crystals, our DFT code's and VASP's mean charges of an element differed by 0.01 e in the median, and by about 0.3 e at most, in perchlorates, where our DFT code's match a calculation with all the electrons."}, "notes": ["Sites are numbered by element in the order of the structure's list, and are given only where an element's atoms differ by 0.05 e or more.", "A Bader charge is not an oxidation state: in a salt it's usually smaller, and in an alloy it also counts how the atoms share the space.", "Our own script averages the atoms' charges, and gives any maximum of the density on a bond between two like atoms of a non-metal or metalloid to those atoms.", "Electrons between the atoms, as in an electride, count as an atom's unless the density has a maximum there."], "structure": {"cell": {"a": 15.488, "b": 4.009, "c": 9.584, "beta": 126.51}, "sites": [["La", "2a", 0, 0, 0], ["La", "4i", 0.328, 0, 0.3287], ["Rh", "2c", 0, 0, 0.5], ["Rh", "4i", 0.1706, 0, 0.4232], ["Rh", "4i", 0.2987, 0, 0.9592], ["Rh", "4i", 0.4962, 0, 0.7333], ["P", "4i", 0.1098, 0, 0.8309], ["P", "4i", 0.336, 0, 0.712]], "relaxed_in": "r²SCAN", "starting_structure": "a calculated one from the Alexandria database"}, "values": {"mean_charges_e": {"La": 1.53, "Rh": -0.36, "P": -0.51}, "charges_of_unlike_sites_e": {"La1": 1.6, "La2": 1.49, "Rh1": -0.45, "Rh2": -0.34, "Rh3": -0.33, "Rh4": -0.37}, "mean_basin_volumes_Å3": {"La": 18.8, "Rh": 17.2, "P": 15.7}}, "ground_state": {"method": "r²SCAN", "program": "our DFT code", "energy_above_hull_meV_per_atom": 102, "magnetic_order": "none"}, "run_times": {"this_property": ["Our DFT code, r²SCAN single point with Bader charges (14 atoms, 384 k-points): 40 s on 16 vCPUs (Intel Xeon)."]}}